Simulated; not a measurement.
{"formula": "Ca3Ga2Ge2", "space_group": "Immm", "property": "Bader charges", "method": {"name": "r²SCAN, with Bader's analysis of the density", "program": "our DFT code", "known_error": "In our tests on over 100 crystals, our DFT code's and VASP's mean charges of an element differed by 0.01 e in the median, and by about 0.3 e at most, in perchlorates, where our DFT code's match a calculation with all the electrons."}, "notes": ["A Bader charge is not an oxidation state: in a salt it's usually smaller, and in an alloy it also counts how the atoms share the space.", "Our own script averages the atoms' charges, and gives any maximum of the density on a bond between two like atoms of a non-metal or metalloid to those atoms.", "Electrons between the atoms, as in an electride, count as an atom's unless the density has a maximum there."], "structure": {"cell": {"a": 4.078, "b": 4.516, "c": 18.233}, "sites": [["Ca", "2a", 0, 0, 0], ["Ca", "4j", 0.5, 0, 0.1837], ["Ga", "4i", 0, 0, 0.434], ["Ge", "4j", 0.5, 0, 0.3554]], "relaxed_in": "r²SCAN", "starting_structure": "a calculated one from the Alexandria database"}, "values": {"mean_charges_e": {"Ca": 1.37, "Ga": -0.57, "Ge": -1.48}, "mean_basin_volumes_Å3": {"Ca": 15.3, "Ga": 24.8, "Ge": 36.2}}, "ground_state": {"method": "r²SCAN", "program": "our DFT code", "energy_above_hull_meV_per_atom": 0, "magnetic_order": "none"}, "run_times": {"this_property": ["Our DFT code, r²SCAN single point with Bader charges (7 atoms, 512 k-points): 27 s on 4 vCPUs (AMD EPYC)."]}}